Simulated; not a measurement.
{"formula": "Y3Sn7", "space_group": "Cmmm", "property": "optical response and colour of a metal", "method": {"name": "r²SCAN", "program": "dft", "known_error": "In our tests on 21 metals, its reflectance near 633 nm missed the measured one by 4 percentage points in the median, but by 19 to 28 in copper, TiN and AuAl₂, and in an earlier test by 38 in VN."}, "notes": ["The spectrum is that of independent particles, without local fields or spin–orbit coupling. The free electrons' damping isn't calculated, but taken as 0.1 eV. The transitions between bands are smeared by 0.1 eV, and their lifetimes, which would smooth peaks and dips, are left out.", "A reflectance is a flat surface's at normal incidence, and the colour is that of its mirror reflection in daylight. They and ε are means over polarisations. The film is free-standing and has that mean ε, and the sunlight is AM1.5G. The sphere is far smaller than the wavelength, and a value for a range is a mean over photon energy.", "The lowest plasmon is taken as the first energy at which ε₁ rises through zero with an ε₂ under 2, or under 5 if that zero is sharp. The strongest peak of energy loss can lie far higher. Over 8 eV ε₁ often grazes zero, so the plasmon can be many eV wide, and another zero could have counted. Its energy hasn't been tested against measurement."], "structure": {"cell": {"a": 4.43, "b": 26.383, "c": 4.475}, "sites": [["Y", "2a", 0, 0, 0], ["Y", "4i", 0, 0.1864, 0], ["Sn", "2c", 0.5, 0, 0.5], ["Sn", "4i", 0, 0.4041, 0], ["Sn", "4j", 0, 0.0962, 0.5], ["Sn", "4j", 0, 0.2876, 0.5]], "relaxed_in": "r²SCAN", "starting_structure": "a guess, made by putting other elements into a known structure and scaling its cell"}, "values": {"unscreened_plasma_energy_of_free_electrons_eV": 4.08, "least_unscreened_plasma_energy_over_polarisations_eV": 3.15, "polarisation_of_plasmon_and_onset": "along a", "lowest_plasmon_eV": 13.93, "interband_onset_eV": null, "reflectance_percent": {"450 nm": 63, "550 nm": 62, "633 nm": 65, "650 nm": 65}, "permittivity_at_633_nm": {"ε1": -8.7, "ε2": 25}, "interband_ε2": {"0.5 eV": 125, "0.75 eV": 67, "1 eV": 52, "1.25 eV": 39, "1.5 eV": 31, "2 eV": 25, "3 eV": 16, "5 eV": 7.4}, "plasmonic_quality_−ε1/ε2_at_633_nm": 0.34, "colour_CIELAB": {"L*": 83, "a*": 2, "b*": 0, "C*": 2}, "sunlight_absorbed_by_an_opaque_piece_percent": 32, "daylight_through_a_10_nm_film_percent": 18, "width_of_hyperbolic_range_eV": 0.0, "absorption_of_a_small_sphere_in_water_um2_per_um3": {"400 to 700 nm": 13, "700 to 1350 nm": 3.7}, "mean_interband_ε2_from_800_to_2500_nm": 57}, "ground_state": {"method": "r²SCAN", "program": "dft", "energy_above_hull_meV_per_atom": 37, "magnetic_order": "none"}, "notes_on_the_results": {"notes": ["The free electrons' plasma energy is 4.08 eV (4.7 along a, 3.1 along b and 4.3 along c). The plasmon is given for light polarised along a, where the crystal conducts best. With the transitions between bands, the lowest plasmon lies at 13.93 eV, where that polarisation's ε₁ rises through zero and ε₂, with the free electrons' part, is 0.17.", "For light polarised along a, the ε₂ of the transitions between bands is already over 1 at 0.3 eV, the lowest energy that is looked at, so no onset is given. A clear window, in which it stays under 1 just above the plasmon, is looked for only where the plasmon lies under 5 eV.", "At 633 nm, depending on the polarisation, it reflects 69% along a, 60% along b and 66% along c, a contrast of 9 points.", "The absorption of a small sphere of it in water has no strong, clear peak between 0.5 and 5 eV, but rises to 69 μm² per μm³ by 5 eV. The sphere's plasmon needs ε₁ near −3.5 and a small ε₂.", "The remaining notes are on the crystal's structure and ground state.", "Another structure of this formula, one built by analogy with a form of Tb₃Sn₇, in space group Cmmm too but with its atoms arranged differently, lies 18 meV per atom below the crystal."]}, "run_times": {"this_property": ["r²SCAN single point with independent-particle optics (10 atoms, 240 k-points, 154 bands, k·p interpolation between the k-points): 2.5 min on 4 vCPUs (Intel Xeon)."]}}